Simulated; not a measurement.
{"formula": "La2RhAu3Zn4", "space_group": "P-4m2", "property": "Mössbauer parameters", "of": {"nucleus": "197Au"}, "method": {"name": "r²SCAN", "program": "dft", "known_error": "Those of linear gold(I) were 11 to 38% too small, and those of square-planar gold(III) up to 1.9 mm/s off, most of all where the measured one is near zero."}, "notes": ["Spin–orbit coupling is left out, which can move the gradients at and beside Au. In our tests it moved some heavy elements' by next to nothing, and Bi's in Bi₂Se₃ by over half.", "The line was fitted to shifts from −1.47 to +2.45 mm/s, so one outside that range may be further off."], "values": {"sites": {"Au1": {"isomer_shift_mm_per_s": null, "quadrupole_splitting_mm_per_s": 1.02, "Vzz_1e21_V_per_m2": 9.58, "asymmetry": 0, "Vzz_axis": "along c"}, "Au2": {"isomer_shift_mm_per_s": null, "quadrupole_splitting_mm_per_s": -1.07, "Vzz_1e21_V_per_m2": -10.1, "asymmetry": 0.15, "Vzz_axis": "along c (towards a neighbouring Zn)"}}}, "structure": {"cell": {"a": 4.279, "c": 10.925}, "sites": [["La", "2g", 0, 0.5, 0.2407], ["Rh", "1a", 0, 0, 0], ["Au", "1b", 0.5, 0.5, 0], ["Au", "2g", 0, 0.5, 0.6387], ["Zn", "1c", 0.5, 0.5, 0.5], ["Zn", "1d", 0, 0, 0.5], ["Zn", "2g", 0, 0.5, 0.874]], "relaxed_in": "r²SCAN", "starting_structure": "a calculated one from the Alexandria database"}, "ground_state": {"method": "r²SCAN", "program": "dft", "energy_above_hull_meV_per_atom": 50, "magnetic_order": "none"}, "notes_on_the_results": {"notes": ["The parameters are for atoms at rest. Velocities are for the γ ray of 77.3 keV. The splitting has the sign of eQVzz, for the ground level's tabulated quadrupole moment Q of +547 mb (Stone, IAEA, INDC(NDS)-0833, 2021). A site's number counts its element's sites in the structure's order.", "At Au1 the isomer shift comes out as +3.49 mm/s.", "At Au2 the isomer shift comes out as +5.47 mm/s.", "By Löwdin's projections in the DFT code, Au1's d orbitals hold 9.67 electrons, and dxy + dx²−y² − (dxz + dyz)/2 − dz² is 0.00, with z along the axis of Vzz; Au2's d orbitals hold 9.70 electrons, and dxy + dx²−y² − (dxz + dyz)/2 − dz² is −0.01, with z along the axis of Vzz. These counts move charge from anions to cations, so they compare only between sites with like neighbours, and to about 0.03 electron. A positive imbalance makes Vzz more positive, but uneven p orbitals, which aren't counted, often outweigh it.", "The isomer shift is against a source in Pt, from the density at the nucleus by a straight line that is fitted to the measured shifts of 12 sites. It misses those by nearly a fifth of their range, so the shift isn't given as a value."]}, "run_times": {"this_property": ["r²SCAN single point with electric field gradients (10 atoms, 1,960 k-points): 3.5 min on 4 vCPUs (Intel Xeon).", "r²SCAN single point with electric field gradients on a coarser k-mesh as a check (10 atoms, 968 k-points): 38 s on 4 vCPUs (Intel Xeon).", "r²SCAN single point (10 atoms, 432 k-points): 35 s on 4 vCPUs (AMD EPYC).", "Together these used 19 vCPU-minutes."]}}